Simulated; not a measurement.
{"material": "amorphous Hf₆₆Zr₃₄ oxynitride with 49% N", "family": "amorphous high-κ oxides", "design": {"base": "Hf", "second": "Zr", "second_percent": 34, "third": null, "third_percent": 0, "fourth": null, "fourth_percent": 0, "nitrogen": 49}, "nominal_atomic_percent": {"Hf": 25.32, "N": 30.2, "O": 31.43, "Zr": 13.04}, "method": "One cell of this glass, which learned potentials quenched from the melt and DFT then relaxed. One cell's values scatter about the glass's. Springs kept the hot anions from pairing. So fast a quench leaves more disorder than a real glass has, and the composition may really crystallise or unmix. VASP then calculated the cells in r²SCAN+rVV10 at one k-point, without spin. A cell counts as relaxed if no force is over 0.15 eV/Å. A learned potential proposes how the ions follow a strain or a field, and directions in which it slides are pinned. That can leave one cell's modulus a fifth too high. The moduli are Voigt's averages, an upper bound. Neighbours are counted within 1.32 times the cation's usual distance to its three nearest anions, and their means are over the cations. The mean bond length averages each kind of bond's median. The formation energy is from the elements' crystals and molecules, whose runs had their own cutoff and k-meshes, with no correction. The electrons' responses are plain r²SCAN's. The spectrum is of independent electrons on a finer mesh, with the empty bands raised by HSE06's shift. Tauc's line is fitted where α is 30,000 to 200,000 per cm, and no gap is given where it ends well below the cells' lowest transitions. The index is at 633 nm, from ε∞ in a finite field, with that spectrum's dispersion.", "check_against_measurements": {"summary": "Against measurements on dense films and bulk glasses of oxides and oxynitrides, this method's mean error, and its root-mean-square error in a change, were: density 1% low and 5% (45 cases); Young's modulus 18% low and 21% (29 cases); index 1% high and 3% (34 cases); dielectric constant κ 3% low and 37% (76 cases); Tauc gap 13% low and 23% (31 cases, and 1 with no value). Over amorphous materials of all sorts, they were 1% high and 2% for 50 bond lengths, and 1% high and 13% for 53 coordination numbers. No formation energy or thermal conductivity was compared.", "properties": {"density": {"bar": "met", "least_change_taken_as_resolved": "12%"}, "Young's modulus": {"bar": "missed, with an error in a change of 21% (23% among films), against a bar of 11% and 64% for predicting no change", "least_change_taken_as_resolved": "26%"}, "refractive index": {"bar": "missed, with an error in a change of 4.1% among films, against a bar of 3.5% and 19% for predicting no change", "least_change_taken_as_resolved": "7%"}, "dielectric constant κ": {"bar": "missed, with an error in a change of 37% (45% among films), against a bar of 15% and 90% for predicting no change", "least_change_taken_as_resolved": "57%"}, "Tauc gap": {"bar": "missed, with an error in a change of 23%, against a bar of 9% and 39% for predicting no change", "least_change_taken_as_resolved": "26%"}, "mean bond length": {"bar": "missed, with an error in a change of 2.7% among films, against a bar of 2% and 22% for predicting no change", "least_change_taken_as_resolved": "4%"}, "mean coordination number": {"bar": "missed, with an error in a change of 13% (15% among films), against a bar of 10% and 69% for predicting no change", "least_change_taken_as_resolved": "17%"}}}, "known_limit": "In the comparison with measurements, five of nine films with much La or Zr had a calculated κ of 1.6 to 1.8 times the measured one, though two of LaLuO₃ had a third too little. So a rise in κ that comes from adding either may not be real.", "atoms_in_the_cell": {"Hf": 25, "N": 30, "O": 31, "Zr": 13}, "density_g_per_cm3": 8.564, "youngs_modulus_gpa": 164.518, "mean_coordination": 5.947, "mean_bond_length_angstrom": 2.148, "formation_energy_ev_per_atom": -2.663, "static_dielectric_constant": 26.492, "refractive_index": 2.546, "tauc_gap_ev": 2.948, "bulk_modulus_gpa": 145.077, "shear_modulus_gpa": 62.745, "electronic_dielectric_constant": 6.029, "hse06_gap_between_levels_at_gamma_ev": 2.971, "failures": [], "structure_from_the_learned_potential": {"cubic_cell_side_angstrom": 10.851, "positions_angstrom": {"Hf": [[7.428, 8.1, 10.791], [10.116, 2.123, 10.76], [8.907, 4.602, 4.81], [1.061, 6.648, 5.466], [6.08, 8.637, 7.888], [9.241, 10.418, 8.917], [5.481, 3.485, 5.24], [1.673, 4.604, 9.67], [7.337, 2.972, 2.657], [9.997, 3.349, 7.987], [6.615, 0.671, 0.689], [6.277, 7.166, 5.165], [6.296, 5.95, 2.358], [2.334, 3.373, 6.899], [4.62, 8.732, 2.236], [9.092, 8.785, 6.264], [4.346, 10.235, 9.962], [0.967, 9.151, 3.478], [4.004, 6.05, 7.008], [0.291, 0.415, 5.946], [3.259, 0.717, 4.414], [1.95, 0.552, 1.523], [10.136, 9.436, 0.606], [4.11, 3.498, 1.905], [3.135, 9.159, 6.842]], "N": [[0.67, 2.039, 7.061], [5.026, 10.368, 1.087], [7.617, 10.113, 7.545], [9.549, 4.083, 9.912], [0.244, 5.001, 1.259], [5.762, 5.258, 6.13], [10.669, 9.895, 7.433], [0.02, 0.185, 10.21], [9.471, 3.069, 3.439], [0.395, 1.886, 1.672], [7.852, 6.245, 4.002], [8.849, 1.636, 8.759], [5.67, 0.973, 9.661], [9.784, 8.3, 9.686], [5.499, 4.114, 3.267], [3.259, 4.282, 0.145], [6.773, 7.99, 1.883], [3.609, 7.475, 1.022], [8.168, 10.133, 0.024], [7.442, 8.987, 4.777], [3.44, 4.59, 8.42], [7.906, 6.177, 9.819], [5.753, 5.423, 0.451], [9.221, 0.361, 5.196], [4.764, 7.983, 6.351], [5.627, 8.517, 9.891], [5.769, 2.686, 0.874], [8.732, 4.413, 6.839], [1.154, 6.555, 10.077], [0.973, 0.423, 3.942]], "O": [[1.176, 9.484, 1.414], [3.558, 2.62, 5.339], [8.314, 2.225, 0.857], [7.613, 7.375, 6.958], [4.704, 10.119, 7.852], [2.331, 9.582, 8.8], [9.751, 9.811, 2.611], [2.828, 0.771, 10.57], [10.187, 8.212, 4.585], [2.489, 4.584, 2.768], [7.894, 4.722, 1.745], [2.563, 5.222, 5.772], [3.006, 9.864, 3.09], [5.087, 0.041, 4.426], [0.012, 5.116, 4.562], [3.228, 1.776, 2.583], [6.183, 1.7, 6.275], [9.445, 7.529, 1.314], [2.494, 0.134, 6.232], [5.44, 6.484, 8.448], [7.473, 0.878, 2.957], [6.352, 3.636, 8.859], [3.213, 2.033, 8.289], [1.843, 8.602, 5.281], [7.371, 3.151, 4.691], [10.536, 7.233, 6.919], [5.019, 7.111, 3.609], [1.397, 7.133, 3.27], [2.32, 7.305, 7.387], [0.822, 4.567, 7.752], [0.938, 2.659, 9.671]], "Zr": [[1.993, 6.197, 1.609], [0.655, 8.052, 8.566], [4.494, 2.989, 9.66], [1.539, 0.796, 8.811], [7.073, 0.193, 4.925], [4.426, 6.387, 10.298], [0.513, 3.777, 2.765], [7.287, 5.471, 7.899], [9.935, 6.129, 10.661], [6.913, 1.271, 8.07], [8.496, 8.067, 3.164], [7.433, 4.104, 10.689], [9.785, 1.01, 3.251]]}}, "structure_relaxed_by_dft": {"cubic_cell_side_angstrom": 10.837, "positions_angstrom": {"Hf": [[7.375, 8.084, 10.787], [10.115, 2.146, 10.775], [8.906, 4.602, 4.802], [1.059, 6.644, 5.451], [6.068, 8.634, 7.869], [9.201, 10.432, 8.912], [5.468, 3.492, 5.228], [1.641, 4.598, 9.719], [7.319, 2.988, 2.645], [9.983, 3.354, 7.976], [6.62, 0.685, 0.66], [6.273, 7.146, 5.168], [6.262, 5.969, 2.34], [2.338, 3.352, 6.907], [4.612, 8.783, 2.297], [9.097, 8.746, 6.285], [4.328, 10.225, 9.936], [0.955, 9.139, 3.469], [3.982, 6.037, 7.013], [0.277, 0.411, 5.946], [3.238, 0.713, 4.413], [1.942, 0.513, 1.509], [10.125, 9.4, 0.588], [4.065, 3.471, 1.915], [3.137, 9.15, 6.823]], "N": [[0.669, 2.04, 7.06], [5.031, 10.357, 1.076], [7.613, 10.126, 7.521], [9.498, 4.074, 9.891], [0.334, 4.877, 1.11], [5.743, 5.251, 6.134], [10.677, 9.88, 7.448], [0.025, 0.188, 10.223], [9.462, 3.079, 3.412], [0.389, 1.851, 1.701], [7.838, 6.225, 3.986], [8.831, 1.645, 8.754], [5.676, 0.958, 9.642], [9.744, 8.268, 9.658], [5.477, 4.119, 3.244], [3.314, 4.344, 0.146], [6.798, 8.012, 1.911], [3.656, 7.464, 1.077], [8.169, 10.116, 0.032], [7.457, 8.94, 4.805], [3.453, 4.54, 8.409], [7.928, 6.187, 9.774], [5.847, 5.54, 0.393], [9.194, 0.35, 5.185], [4.755, 7.965, 6.347], [5.614, 8.517, 9.862], [5.766, 2.727, 0.85], [8.723, 4.42, 6.842], [1.182, 6.596, 10.102], [0.969, 0.416, 3.943]], "O": [[1.175, 9.432, 1.399], [3.552, 2.6, 5.33], [8.299, 2.216, 0.866], [7.602, 7.369, 6.969], [4.696, 10.11, 7.84], [2.349, 9.575, 8.808], [9.752, 9.798, 2.598], [2.84, 0.793, 10.564], [10.197, 8.224, 4.606], [2.49, 4.602, 2.764], [7.878, 4.73, 1.739], [2.546, 5.2, 5.779], [2.966, 9.883, 3.043], [5.031, 10.726, 4.415], [0.016, 5.112, 4.544], [3.202, 1.762, 2.583], [6.155, 1.693, 6.219], [9.478, 7.48, 1.344], [2.47, 0.133, 6.223], [5.416, 6.495, 8.44], [7.426, 0.891, 2.971], [6.336, 3.604, 8.835], [3.207, 1.988, 8.262], [1.882, 8.568, 5.243], [7.36, 3.203, 4.669], [10.53, 7.21, 6.914], [5.027, 7.131, 3.618], [1.342, 7.107, 3.253], [2.322, 7.303, 7.379], [0.836, 4.557, 7.804], [0.942, 2.645, 9.68]], "Zr": [[1.998, 6.229, 1.596], [0.674, 8.046, 8.563], [4.469, 2.975, 9.633], [1.522, 0.782, 8.806], [7.036, 0.143, 4.93], [4.408, 6.384, 10.289], [0.523, 3.752, 2.726], [7.275, 5.468, 7.89], [9.907, 6.142, 10.641], [6.896, 1.317, 8.04], [8.505, 8.051, 3.165], [7.418, 4.104, 10.673], [9.744, 1.006, 3.258]]}}, "run_times": ["melt and quench on the learned potential PET-MAD-S 1.6 (with VASP's single points, to correct its pressure), 6 runs (99 to 102 atoms): 7,243 to 11,464 s each on 4 vCPUs (AMD EPYC).", "r²SCAN+rVV10 relaxation in VASP, 6 runs (99 to 102 atoms): 587 to 1,143 s each on 16 vCPUs (AMD EPYC, Intel Xeon).", "r²SCAN response to a field in VASP, 4 runs (99 atoms): 1,619 to 6,077 s each on 16 vCPUs (AMD EPYC).", "r²SCAN+rVV10 force constants in VASP, 4 runs (99 atoms): 519 to 939 s each on 16 vCPUs (AMD EPYC, Intel Xeon).", "r²SCAN+rVV10 elastic constants in VASP, 6 runs (99 to 102 atoms): 881 to 2,296 s each on 16 vCPUs (AMD EPYC, Intel Xeon).", "HSE06 levels in VASP, 4 runs (99 atoms): 180 to 306 s each on 16 vCPUs (AMD EPYC, Intel Xeon).", "r²SCAN optical spectrum in VASP, 4 runs (99 atoms): 643 to 970 s each on 16 vCPUs (AMD EPYC)."]}